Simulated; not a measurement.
{"title": "On α-AlF₃(11-20), HI hands one I to one Al atom, and leaves with one of the surface's halogen atoms", "sort": "barrier of a ligand exchange", "process": "A model of a step in thermal atomic layer etching. Materials and reagents are varied systematically, so this pair needn't be a known or workable etch.", "equation": "F* + HI → I* + HF", "notation": "A star marks what is bound to the surface. Each gas is the one written molecule, though some would condense or form dimers, as those of Al and Ga do strongly.", "surface": "α-AlF₃(11-20). The reacting atom is one of the top Al atoms, chosen for its low coordination. It starts with 5 F as neighbours, of which 1 F is terminal. Only paths that hand the ligand to that atom were searched.", "series": [{"series": "On fluorides and fluorinated surfaces, HI hands one I to a metal atom, and leaves with one of the surface's halogen atoms", "what_changes": "the surface", "here": "α-AlF₃(11-20)"}, {"series": "On surfaces of AlF₃, HI hands one I to a metal atom, and leaves with one of the surface's halogen atoms", "what_changes": "the face or the site", "here": "α-AlF₃(11-20)"}, {"series": "On α-AlF₃(11-20), HL hands one L to one Al atom, and leaves with one of the surface's halogen atoms", "what_changes": "the ligand L", "here": "I"}], "method": {"slab": "The slab was cut from the crystal, at r²SCAN+rVV10's lattice, as a stoichiometric and nonpolar one whose ending the learned potential PET-MAD chose. Both its sides were relaxed in r²SCAN+rVV10 before its lowest atoms were held. For this record DFT relaxed all but the 20 held atoms of the slab's 128 (Al₃₂F₉₆), in a periodic cell of 11.85 by 12.49 Å at 69° (1.39 nm²) that is 25 Å high.", "dft": "Plane-wave PAW DFT, with a cutoff of 570 eV (around which the plane waves fade out), the Γ point alone, Gaussian smearing of 0.02 eV and a dipole correction. Each gas is one molecule in a box, at the same cutoff. Structures were converged on r²SCAN+rVV10's own forces, to 0.03 eV/Å unless a doubt says otherwise, by our optimiser, in which a learned potential only chooses the next point. Each energy is then a single point with a search for lower electronic states, magnetic ones included. The values in HSE06-D3(BJ), rev-vdW-DF2, RPBE and ωB97M-V are such single points on r²SCAN+rVV10's structures, and not those methods' own minima or saddles. RPBE has no dispersion term, so can put a state that dispersion binds, as it does a large adsorbed molecule, far too high.", "search": "Paths were searched with the potential PET-MAD (PET-MAD-S 1.6, learned from r²SCAN without spin), with D3(BJ) added. From 15 choices of reacting atoms it relaxed 230 poses with the bonds half made, tried to climb from 33 of them to saddles, and drove the bonds from 20 other starts, and found 28 paths, repeats included. The choices were of these sorts: H goes to a terminal F of the same Al atom; H goes to a terminal F that isn't bonded to that Al atom; H goes to a bridging F of the same Al atom; H goes to a bridging F that isn't bonded to that Al atom. 3 of the lowest paths were then tried in DFT. The record gives one that runs downhill from the gas if there is one, and otherwise the lowest, preferring those without side reactions. Each saddle has a negative curvature in DFT, and was followed down on both sides. A lower path, or another reaction altogether, may exist. Any barrier between the gas and the path's start wasn't searched for in DFT. Where a path's products lie above its saddle, it was ranked mostly by their energy in the potential. The potential also searched for deeper bound states, from about 30 starts in which the ligand had already passed.", "zero_point_terms": "They are harmonic, from the vibrations of 8 atoms at and around the reacting bonds, with all the others held.", "warnings": "The optimiser's points go through the program's interface for dynamics, which can warn of a trajectory's energy whenever the search jumps to an unrelated structure. A real change of electronic state at a given structure shows against its single point, and is then listed as a doubt."}, "known_errors": ["This sort missed our check against the temperatures at which chlorosilanes begin to exchange Cl for F on fluoride powders, which tests only an order. Over 14 cases, the path's highest point over the free reagent in r²SCAN+rVV10 put 16 of 22 like pairs (73%) in the measured order, where the mark was 75% and chance gives 50%. No other reagent or sort of surface was tested. Si(CH₃)₄, which doesn't react, lay above SiCl₄ on 5 of the 5 fluorides that have both values, where the mark was 5 of 6. No single step's measured barrier was found.", "A search with twice the effort and another seed led DFT to a highest saddle or a product over 0.1 eV lower in 8 of 28 repeated cases (by up to 1.19 eV), and to another sort of outcome in 3. On bare oxides alone, it found a lower one in 4 of 7. A finer k-mesh changed 14 cases' energies by 0.003 eV on average (0.4% of their mean size), and by at most 0.01.", "Molecules and crystals passed our check of the changes between like cases, against measured or tabulated enthalpies, which include the vibrations that these energies lack. r²SCAN+rVV10's mean errors, with their shares of the enthalpies' mean size, were 0.17 eV (5%) for 19 sublimations of halides, 0.10 eV (9%) for 13 gaseous dimers and adducts, 0.31 eV (33%) for 9 gas reactions that each exchange two to four F for Cl (half of it from InF₃ alone) and 0.33 eV (35%) for 4 reactions that form gaseous acetylacetonates. In the first two groups its values mostly lie above the enthalpies. On r²SCAN+rVV10's structures the four shares were 4, 8, 50 and 52% in HSE06-D3(BJ); 11, 10, 39 and 46% in rev-vdW-DF2; 43, 42, 41 and 53% in RPBE; 4, 5, 35 and 24% in ωB97M-V.", "Energies are electronic ones, extrapolated to no smearing, with no zero-point, thermal or entropy terms and no spin–orbit coupling. They hold for this slab and coverage, and the slab's size wasn't varied for this case."], "reacting_bonds": {"site_and_mechanism": "H goes to a terminal F of the same Al atom", "bonds_to_form": ["I130–Al32", "H129–F117"], "bonds_to_break": ["H129–I130"], "bonds_free_to_break_or_stay": ["F117–Al32"]}, "outcome": "One saddle was found on the path. This path's largest rise is from the path's end to the products apart. Off this path, a larger rise is the leaving molecule's desorption (with any later settling of the surface), after the exchange, from the most strongly bound state that a separate search found.", "values": [{"quantity": "barrier", "definition": "The energy of the saddle less that of the path's start.", "eV": {"r²SCAN+rVV10": 0.45, "HSE06-D3(BJ)": 0.47, "rev-vdW-DF2": 0.45, "RPBE": 0.45, "ωB97M-V": 0.59}, "agreement": "The slab's 4 methods with dispersion span 0.14 eV, or 31% of r²SCAN+rVV10's value.", "zero_point_term_to_add_eV": {"r²SCAN+rVV10": -0.05}}, {"quantity": "saddle's energy from the gas", "definition": "The energy of the saddle less that of the reactants apart. It's negative where the saddle lies below the gas's level.", "eV": {"r²SCAN+rVV10": -0.17, "HSE06-D3(BJ)": -0.16, "rev-vdW-DF2": -0.05, "RPBE": 0.41, "ωB97M-V": 0.01}, "agreement": "The slab's 4 methods with dispersion lie on both sides of zero, and span 0.18 eV, or 106% of r²SCAN+rVV10's value. RPBE, without dispersion, has the opposite sign to r²SCAN+rVV10.", "zero_point_term_to_add_eV": {"r²SCAN+rVV10": 0.0}}, {"quantity": "reverse barrier", "definition": "The energy of the saddle less that of the path's end.", "eV": {"r²SCAN+rVV10": 0.57, "HSE06-D3(BJ)": 0.58, "rev-vdW-DF2": 0.49, "RPBE": 0.37, "ωB97M-V": 0.66}, "agreement": "The slab's 4 methods with dispersion span 0.17 eV, or 30% of r²SCAN+rVV10's value.", "zero_point_term_to_add_eV": {"r²SCAN+rVV10": -0.12}}, {"quantity": "largest rise", "definition": "Each method's own largest rise from one state to a later one, between the reactants and the products, among the path's states that it calculated. In r²SCAN+rVV10 it's from the path's end to the products apart.", "eV": {"r²SCAN+rVV10": 1.09, "HSE06-D3(BJ)": 0.91, "rev-vdW-DF2": 0.91, "RPBE": 0.61, "ωB97M-V": 0.95}, "agreement": "The slab's 4 methods with dispersion span 0.18 eV, or 17% of r²SCAN+rVV10's value.", "zero_point_term_to_add_eV": {"r²SCAN+rVV10": -0.07}}, {"quantity": "adsorption energy", "definition": "The energy of the path's start less that of the reactants apart. It's negative where the gas binds, before it reacts. Only places near the reacting sites were searched.", "eV": {"r²SCAN+rVV10": -0.62, "HSE06-D3(BJ)": -0.62, "rev-vdW-DF2": -0.5, "RPBE": -0.04, "ωB97M-V": -0.58}, "agreement": "The slab's 4 methods with dispersion agree on the sign, and span 0.12 eV, or 19% of r²SCAN+rVV10's value. RPBE, without dispersion, has the same sign as r²SCAN+rVV10.", "zero_point_term_to_add_eV": {"r²SCAN+rVV10": 0.04}}, {"quantity": "reaction energy", "definition": "The energy of the products apart less that of the reactants apart. It's negative where the step releases energy. The surface after was relaxed from this path's end, and may not be in its lowest form.", "eV": {"r²SCAN+rVV10": 0.36, "HSE06-D3(BJ)": 0.18, "rev-vdW-DF2": 0.38, "RPBE": 0.57, "ωB97M-V": 0.3}, "agreement": "The slab's 4 methods with dispersion agree on the sign, and span 0.20 eV, or 56% of r²SCAN+rVV10's value. RPBE, without dispersion, has the same sign as r²SCAN+rVV10.", "zero_point_term_to_add_eV": {"r²SCAN+rVV10": 0.06}}, {"quantity": "reaction energy before anything leaves", "definition": "The energy of the path's end less that of the reactants apart.", "eV": {"r²SCAN+rVV10": -0.74, "HSE06-D3(BJ)": -0.74, "rev-vdW-DF2": -0.53, "RPBE": 0.04, "ωB97M-V": -0.64}, "agreement": "The slab's 4 methods with dispersion agree on the sign, and span 0.21 eV, or 28% of r²SCAN+rVV10's value. RPBE, without dispersion, has the opposite sign to r²SCAN+rVV10.", "zero_point_term_to_add_eV": {"r²SCAN+rVV10": 0.12}}, {"quantity": "desorption energy of what leaves", "definition": "The energy of the products apart less that of the path's end. It includes the surface's relaxation afterwards, and no barrier to it was searched for.", "eV": {"r²SCAN+rVV10": 1.09, "HSE06-D3(BJ)": 0.91, "rev-vdW-DF2": 0.91, "RPBE": 0.53, "ωB97M-V": 0.95}, "agreement": "The slab's 4 methods with dispersion agree on the sign, and span 0.18 eV, or 17% of r²SCAN+rVV10's value. RPBE, without dispersion, has the same sign as r²SCAN+rVV10.", "zero_point_term_to_add_eV": {"r²SCAN+rVV10": -0.07}}, {"quantity": "energy of the deepest bound state that a separate search found", "definition": "From the reactants apart. The potential proposed it, and DFT relaxed it. The way into it wasn't calculated. In it the exchange is done, and the molecule that is to leave is still adsorbed. It has the bonds Al30–F117 1.88, Al32–I130 2.52 and F117–H129 1.00 Å.", "eV": {"r²SCAN+rVV10": -1.01, "HSE06-D3(BJ)": -1.0, "rev-vdW-DF2": -0.8, "RPBE": -0.19, "ωB97M-V": -0.94}, "agreement": "The slab's 4 methods with dispersion agree on the sign, and span 0.21 eV, or 21% of r²SCAN+rVV10's value. RPBE, without dispersion, has the same sign as r²SCAN+rVV10."}, {"quantity": "rise from that state", "definition": "The energy of the leaving gas and the surface after the step, less that state's. It is the leaving molecule's desorption (with any later settling of the surface), after the exchange, from the most strongly bound state that a separate search found. It matters only if the molecule reaches that state. The other values count from the path's own states.", "eV": {"r²SCAN+rVV10": 1.37, "HSE06-D3(BJ)": 1.17, "rev-vdW-DF2": 1.18, "RPBE": 0.76, "ωB97M-V": 1.25}, "agreement": "The slab's 4 methods with dispersion span 0.20 eV, or 15% of r²SCAN+rVV10's value."}], "rate_constants": {"about": "log₁₀ of rates in s⁻¹ over one saddle at one site, by harmonic transition-state theory. Each takes its method's energies, and r²SCAN+rVV10's quantum vibrations of the atoms that the zero-point terms cover, with those under 50 cm⁻¹ raised to that. The spread is that of the methods with dispersion. It isn't the whole error, since tunnelling, other paths, anharmonic motion and the other atoms' entropy are left out. None is given where a barrier is too low for the theory, or from a molecule that the method binds by under 3kT. They haven't been checked against measurements, and aren't rates of growth or etching.", "tables": [{"of": "From the gas over the saddle. It's for a free site and an ideal gas at 1 Torr, and holds while adsorbed molecules mostly desorb again. None is given where they would mostly fill the site. The products lie above this saddle, so the whole step can be far slower.", "rates": [{"celsius": 150, "log10_per_second": {"r²SCAN+rVV10": 4.1, "HSE06-D3(BJ)": 3.9, "rev-vdW-DF2": 2.6, "RPBE": -2.8, "ωB97M-V": 1.9}, "spread_in_decades": 2.2}, {"celsius": 250, "log10_per_second": {"r²SCAN+rVV10": 3.7, "HSE06-D3(BJ)": 3.6, "rev-vdW-DF2": 2.5, "RPBE": -1.9, "ωB97M-V": 1.9}, "spread_in_decades": 1.8}, {"celsius": 350, "log10_per_second": {"r²SCAN+rVV10": 3.5, "HSE06-D3(BJ)": 3.4, "rev-vdW-DF2": 2.5, "RPBE": -1.2, "ωB97M-V": 2.0}, "spread_in_decades": 1.5}]}, {"of": "From the path's start over the saddle. The molecule can desorb instead, so this doesn't rank gases by how readily they react. The products lie above this saddle, so the whole step can be far slower.", "rates": [{"celsius": 150, "log10_per_second": {"r²SCAN+rVV10": 7.5, "HSE06-D3(BJ)": 7.3, "rev-vdW-DF2": 7.4, "RPBE": null, "ωB97M-V": 5.8}, "spread_in_decades": 1.7}, {"celsius": 250, "log10_per_second": {"r²SCAN+rVV10": 8.4, "HSE06-D3(BJ)": 8.2, "rev-vdW-DF2": 8.4, "RPBE": null, "ωB97M-V": 7.0}, "spread_in_decades": 1.4}, {"celsius": 350, "log10_per_second": {"r²SCAN+rVV10": 9.0, "HSE06-D3(BJ)": 8.9, "rev-vdW-DF2": 9.0, "RPBE": null, "ωB97M-V": 7.9}, "spread_in_decades": 1.1}]}, {"of": "Backwards from the path's end over the saddle. The molecule can desorb instead, so this doesn't rank gases by how readily they react.", "rates": [{"celsius": 150, "log10_per_second": {"r²SCAN+rVV10": 7.9, "HSE06-D3(BJ)": 7.7, "rev-vdW-DF2": 8.8, "RPBE": 10.2, "ωB97M-V": 6.8}, "spread_in_decades": 2.0}, {"celsius": 250, "log10_per_second": {"r²SCAN+rVV10": 9.0, "HSE06-D3(BJ)": 8.8, "rev-vdW-DF2": 9.7, "RPBE": 10.8, "ωB97M-V": 8.1}, "spread_in_decades": 1.6}, {"celsius": 350, "log10_per_second": {"r²SCAN+rVV10": 9.7, "HSE06-D3(BJ)": 9.6, "rev-vdW-DF2": 10.4, "RPBE": 11.3, "ωB97M-V": 9.0}, "spread_in_decades": 1.4}]}]}, "states": {"about": "All of these are r²SCAN+rVV10's, unless a key names another method. An atom's number is its place in the cell, and a bonded neighbour is any atom within about 1.3 times the sum of the covalent radii, which at a saddle can be a mere contact. Energies count from the surface before the step, with any arriving gas far away. An imaginary wavenumber is from DFT's curvature along a direction that the optimiser's model gave, so its size is a lower limit. Stiff vibrations are the harmonic ones above 1300 cm⁻¹, of the atoms around the reacting bonds alone. A slab's gap and edges are those of the whole thin slab at its k-points, surface states and underside included, so they aren't the material's own. Where a molecule has no bound empty level, its LUMO is a state of its box. The dipole is the whole cell's, and is positive where its positive end is on top.", "in_order": [{"state": "the surface before the step", "is": "a minimum", "lengths_Å": {"F117–Al32": 1.64}, "bonded_neighbours_Å": {"Al32": "F117 1.64, F90 1.76, F87 1.79, F86 1.81, F102 1.83", "F117": "Al32 1.64"}, "bader_charges_e": {"Al32": 2.65, "F117": -0.86}, "gap_eV": {"r²SCAN+rVV10": 7.12, "HSE06-D3(BJ)": 8.54}, "band_edges_from_the_vacuum_eV": {"r²SCAN+rVV10": {"highest_filled": -10.54, "lowest_empty": -3.43}, "HSE06-D3(BJ)": {"highest_filled": -11.74, "lowest_empty": -3.2}}, "dipole_e_Å": 0.0}, {"state": "the arriving gas", "is": "a molecule of HI", "lengths_Å": {"H129–I130": 1.61}, "stiff_vibrations_per_cm": [2320], "bonded_neighbours_Å": {"H129": "I130 1.61", "I130": "H129 1.61"}, "bader_charges_e": {"H129": -0.06, "I130": 0.06}, "homo_lumo_gap_eV": {"r²SCAN+rVV10": 5.61, "HSE06-D3(BJ)": 6.19}}, {"state": "the path's start", "is": "a minimum", "energy_eV": -0.62, "lengths_Å": {"I130–Al32": 2.92, "H129–F117": 2.64, "H129–I130": 1.62, "F117–Al32": 1.67}, "stiff_vibrations_per_cm": [2282], "bonded_neighbours_Å": {"Al32": "F117 1.67, F90 1.81, F86 1.82, F102 1.83, F87 1.85, I130 2.92", "F117": "Al32 1.67", "H129": "I130 1.62", "I130": "H129 1.62, Al32 2.92"}, "bader_charges_e": {"Al32": 2.62, "F117": -0.88, "H129": -0.02, "I130": 0.11, "sum over the atoms from the gas": 0.09}, "gap_eV": {"r²SCAN+rVV10": 5.15, "HSE06-D3(BJ)": 5.9}, "dipole_e_Å": 0.48}, {"state": "the saddle", "is": "a saddle", "energy_eV": -0.17, "lengths_Å": {"I130–Al32": 2.7, "H129–F117": 1.2, "H129–I130": 1.91, "F117–Al32": 1.81}, "angles_deg": {"H129–I130–Al32": 51, "F117–Al32–I130": 79, "I130–H129–F117": 142, "Al32–F117–H129": 87}, "imaginary_wavenumber_per_cm": 518, "bonded_neighbours_Å": {"Al32": "F87 1.81, F86 1.81, F117 1.81, F90 1.82, F102 1.83, I130 2.70", "F117": "H129 1.20, Al32 1.81", "H129": "F117 1.20, I130 1.91", "I130": "H129 1.91, Al32 2.70"}, "bader_charges_e": {"Al32": 2.62, "F117": -0.78, "H129": 0.45, "I130": -0.44}, "gap_eV": {"r²SCAN+rVV10": 4.47, "HSE06-D3(BJ)": 5.2}, "dipole_e_Å": 0.22}, {"state": "the path's end", "is": "a minimum", "energy_eV": -0.74, "lengths_Å": {"I130–Al32": 2.69, "H129–F117": 1.07, "H129–I130": 3.36, "F117–Al32": 1.84}, "stiff_vibrations_per_cm": [1840], "bonded_neighbours_Å": {"Al32": "F87 1.78, F86 1.80, F117 1.84, F90 1.84, F102 1.87, I130 2.69", "F117": "H129 1.07, Al32 1.84", "H129": "F117 1.07, F120 1.26", "I130": "Al32 2.69, Al29 3.12"}, "bader_charges_e": {"Al32": 2.61, "F117": -0.81, "H129": 0.75, "I130": -0.71}, "gap_eV": {"r²SCAN+rVV10": 4.84, "HSE06-D3(BJ)": 5.51}, "dipole_e_Å": 0.29, "other_bonds_since_the_reactants": "Al29–I130 and F120–H129 formed"}, {"state": "the surface after the step", "is": "a minimum", "lengths_Å": {"I130–Al32": 2.51}, "bonded_neighbours_Å": {"Al32": "F90 1.76, F87 1.80, F86 1.80, F102 1.82, I130 2.51", "I130": "Al32 2.51"}, "bader_charges_e": {"Al32": 2.56, "I130": -0.69}, "gap_eV": {"r²SCAN+rVV10": 4.72, "HSE06-D3(BJ)": 5.41}, "band_edges_from_the_vacuum_eV": {"r²SCAN+rVV10": {"highest_filled": -7.98, "lowest_empty": -3.25}, "HSE06-D3(BJ)": {"highest_filled": -8.43, "lowest_empty": -3.02}}, "dipole_e_Å": 0.14}, {"state": "the leaving gas", "is": "a molecule of HF", "lengths_Å": {"H129–F117": 0.92}, "stiff_vibrations_per_cm": [4093], "bonded_neighbours_Å": {"F117": "H129 0.92", "H129": "F117 0.92"}, "bader_charges_e": {"F117": -0.72, "H129": 0.72}, "homo_lumo_gap_eV": {"r²SCAN+rVV10": 9.74, "HSE06-D3(BJ)": 10.74}}]}, "structures": {"about": "Positions in Å of the reacting groups and the atoms that hold them, with the vacuum along +z. The minima and saddles are r²SCAN+rVV10's. The slab is periodic in its plane, so two bonded atoms may be printed a cell apart.", "the path's start": "Al29 -1.89 2.90 14.34; Al32 2.22 5.85 14.47; F86 1.23 7.33 14.85; F87 0.75 5.21 13.56; F90 2.74 6.65 12.93; F102 3.01 4.28 13.96; F117 3.53 6.31 15.41; F120 3.70 3.09 16.06; H129 2.28 5.53 17.60; I130 1.03 4.76 16.90", "the saddle": "Al29 -1.92 2.88 14.39; Al32 2.12 5.81 14.52; F86 1.26 7.36 14.84; F87 0.73 5.23 13.52; F90 2.81 6.62 13.04; F102 3.03 4.31 14.00; F117 3.49 6.29 15.60; F120 4.01 3.27 16.08; H129 2.89 5.75 16.49; I130 1.26 4.85 16.89", "the path's end": "Al29 -1.90 2.92 14.55; Al32 2.00 5.68 14.51; F86 1.27 7.27 14.94; F87 0.72 5.38 13.32; F90 2.87 6.61 13.18; F102 3.00 4.25 13.86; F117 3.37 5.86 15.72; F120 4.24 3.72 15.91; H129 3.83 4.92 15.92; I130 0.60 4.01 16.08", "the deeper bound state": "Al30 0.15 8.67 14.45; Al32 2.19 5.85 14.38; F86 1.18 7.24 14.91; F87 0.73 5.17 13.59; F90 2.76 6.73 12.97; F102 3.01 4.32 13.77; F117 0.76 9.75 15.86; H129 0.15 10.53 16.00; I130 3.80 5.94 16.32"}, "run_times": ["search for a molecule's low forms with the learned potential OrbMol-v2, 2 runs (2 atoms): 9 to 16 s each on 8 vCPUs (AMD EPYC).", "search for the step's paths with the learned potential PET-MAD and D3(BJ) (130 atoms): 6,001 s on 16 vCPUs (AMD EPYC).", "r²SCAN+rVV10 relaxation, with the learned potential PET-MAD choosing the steps, 11 runs (128 to 130 atoms): 41 to 410 s each on 16 vCPUs (AMD EPYC, AMD EPYC 9755, Intel Xeon).", "r²SCAN+rVV10 single point, with a search for lower electronic states, 14 runs (128 to 130 atoms): 48 to 202 s each on 16 vCPUs (AMD EPYC, AMD EPYC 9755, Intel Xeon).", "r²SCAN+rVV10 relaxation of a molecule in the DFT code, with the learned potential PET-MAD choosing the steps, 3 runs (2 atoms): 15 to 21 s each on 8 vCPUs (AMD EPYC, AMD EPYC 9755).", "r²SCAN+rVV10 single point of a molecule in the DFT code, with a search for lower electronic states, 5 runs (2 atoms): 14 to 56 s each on 8 vCPUs (AMD EPYC, AMD EPYC 9755).", "r²SCAN+rVV10 search for saddles and their ends in the DFT code, with the learned potential PET-MAD choosing the steps (130 atoms): 739 s on 16 vCPUs (Intel Xeon).", "rev-vdW-DF2 single point of a molecule in the DFT code, with a search for lower electronic states, 4 runs (2 atoms): 14 to 21 s each on 8 vCPUs (AMD EPYC).", "RPBE single point of a molecule in the DFT code, with a search for lower electronic states, 4 runs (2 atoms): 8 to 11 s each on 8 vCPUs (AMD EPYC).", "HSE06-D3(BJ) single point of a molecule in the DFT code, with a search for lower electronic states, 4 runs (2 atoms): 13 to 23 s each on 8 vCPUs (AMD EPYC, Intel Xeon).", "ωB97M-V single point of a molecule in the DFT code, with a search for lower electronic states, 4 runs (2 atoms): 36 to 90 s each on 8 vCPUs (AMD EPYC).", "rev-vdW-DF2 single point, with a search for lower electronic states, 4 runs (128 to 130 atoms): 47 to 89 s each on 16 vCPUs (AMD EPYC, Intel Xeon, Intel Xeon 6975P-C, Intel Xeon Platinum 8488C).", "RPBE single point, with a search for lower electronic states, 4 runs (128 to 130 atoms): 37 to 78 s each on 16 vCPUs (AMD EPYC, Intel Xeon, Intel Xeon Platinum 8488C).", "HSE06-D3(BJ) single point, with a search for lower electronic states, 2 runs (128 atoms): 284 to 325 s each on 16 vCPUs (Intel Xeon, Intel Xeon 6975P-C).", "ωB97M-V single point, with a search for lower electronic states, 2 runs (128 atoms): 587 to 1,141 s each on 16 vCPUs (AMD EPYC, AMD EPYC 9755).", "rev-vdW-DF2 single points on 4 structures in the DFT code, with a search for lower electronic states (130 atoms): 171 s on 16 vCPUs (AMD EPYC).", "RPBE single points on 4 structures in the DFT code, with a search for lower electronic states (130 atoms): 113 s on 16 vCPUs (AMD EPYC).", "HSE06-D3(BJ) single points on 4 structures in the DFT code, with a search for lower electronic states (130 atoms): 64 s on one H100.", "ωB97M-V single points on 4 structures in the DFT code, with a search for lower electronic states (130 atoms): 105 s on one H100.", "r²SCAN+rVV10 force constants by finite differences in the DFT code, 5 runs (128 to 130 atoms): 331 to 796 s each on 16 vCPUs (AMD EPYC, Intel Xeon).", "r²SCAN+rVV10 force constants by finite differences in the DFT code, 2 runs (2 atoms): 35 to 41 s each on 8 vCPUs (AMD EPYC).", "search for bound states with the learned potential PET-MAD and D3(BJ) (130 atoms): 239 s on 16 vCPUs (Intel Xeon).", "HSE06-D3(BJ) single point, with a search for lower electronic states (130 atoms): 17 s on one H100.", "ωB97M-V single point, with a search for lower electronic states (130 atoms): 27 s on one H100.", "HSE06-D3(BJ) single point, with a search for lower electronic states (128 atoms): 11 s on one H200.", "ωB97M-V single point, with a search for lower electronic states (128 atoms): 24 s on one H200.", "search for low forms with the learned potential PET-MAD and D3(BJ) (128 atoms): 1,659 s on 16 vCPUs (AMD EPYC).", "r²SCAN+rVV10 relaxation of a molecule in the DFT code, with the learned potential OrbMol-v2 choosing the steps, 2 runs (2 atoms): 12 s each on 16 vCPUs (AMD EPYC)."]}